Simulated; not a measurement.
{"fragment": "CH3O", "formula": "CH3O", "covered_by": "I*, 7 in the cell, or 6.2 a nm²", "face": "Mo(110)", "about": "Part of a network of reactions for the thermal atomic layer deposition of Mo on itself. The slab was cut from the crystal at rev-vdW-DF2's lattice (a = 3.149 Å), and is 6.7 Å thick, with its lowest 50% of atoms held. In rev-vdW-DF2's tests of this slab with Cl, CO and an adatom, a finer k-mesh than the energies' moved an energy of adsorption by up to 0.03 eV (1.5%), a wider cell (where the site was the same) by 0.02 eV (0.8%), and more held layers by 0.02 eV (0.9%), where the percentages are of those energies' mean size. ", "method": "Plane-wave PAW DFT in our DFT code. rev-vdW-DF2 made the structures and vibrations, from starts that learned potentials proposed, and r²SCAN+rVV10, optB88-vdW and RPBE are single points on those structures. optB88-vdW is close kin to rev-vdW-DF2, so their agreement shows little. RPBE has no dispersion, so it binds large fragments too weakly, to the slab and to each other. A star marks what is adsorbed. Energies are electronic, with no zero-point energy unless they say so. PET-MAD ran with D3 dispersion. The slab is Mo64, with its lowest 32 atoms held, in a cell of 1.12 nm² by 22.5 Å, with a dipole correction. Its k-mesh is 2×2 shifted for structures and 3×3 for energies, which are extrapolated from a Gaussian smearing of 0.2 eV. Each energy had a search for lower electronic states. rev-vdW-DF2's also tested for a magnet, and the other methods have spin only where it found one. In a bond or a structure the slab's atoms are marked (s) and the layer's (l), and z is from the slab's highest atom under the layer alone. Atoms count as bonded within 1.22 times the sum of their covalent radii plus 0.1 Å, and hollows of different stacking aren't told apart. Wavenumbers are with the slab held still, so by the reduced mass the stretch of a bond to one of its atoms is too low, by up to about half where that atom is much the lighter. The layer is held still too, so the stretch of a heavy atom's bond to one of its light atoms can be several times too low. The layer's copies are spectators, and whatever the equation names is added to them. Every structure has that same count, which stay whole on the slab but are arranged anew, and its energy is taken against the layer alone, as its own search arranged it, which needn't be the lowest way. What is added can squeeze the spectators into the rest of a small cell, which can cost more than on a wide face at this coverage. Only a metal atom that is added, bare or in a complex, may bond to spectators, and not if one of its ligands is their like. Any other bond to one counts as another species, and so as another step. Whether such a layer would form, or last at a process's temperature, isn't tested here.", "the_layer_alone_in_rev-vdW-DF2": {"copies_by_their_bonds": {"I to 3 Mo": 6, "I to 4 Mo": 1}}, "known_errors": ["Against 9 binding energies of H, O and small molecules on Ru, Rh and Ir, derived from measurements, the mean absolute error was 0.33 eV (29% of the mean size) in rev-vdW-DF2, 0.49 (43%) in r²SCAN+rVV10, 0.33 (29%) in optB88-vdW and 0.29 (25%) in RPBE. In rev-vdW-DF2, all of them were too strong. RPBE's error is mostly that of NH₃ and two alkanes, which it binds too weakly or not at all. In rev-vdW-DF2, 7 differences between them of over 0.2 eV (0.61 on average) were 25% off, and 100% had the right sign. So rev-vdW-DF2 missed our pass mark (0.2 eV and 25%, with differences under 50% off and 85% right in sign). Trends between faces are barely tested. No measured case had a halogen, a precursor or a large ligand, or was on Mo or a compound.", "That check is of clean faces. Among spectators only two values were checked, water's binding among O on Ru and CO's barrier to burning among O on Rh (with 0.44 of a layer, against the measured 0.5), and the mean absolute error was 0.18 eV (20% of the mean size) in rev-vdW-DF2, 0.33 (37%) in r²SCAN+rVV10, 0.18 (21%) in optB88-vdW and 0.27 (30%) in RPBE. These are too few for a pass.", "A lower arrangement may exist. A fragment that is no step's reactant has seldom had such a start.", "Of 161 random states and tops on covered faces, a search twice as long from another seed found one lower by over 0.1 eV for 29 (18%), by 1.12 eV at most, and only a higher one for 25. It found one for 1 of the 2 that had none.", "In 14 random cases with no spin in the narrower cells, VASP's r²SCAN+rVV10 gave the saddles' heights over their two ends within 0.008 eV of this program's on average (1.0% of their mean size), and 0.04 eV at worst."], "search": "The learned potential PET-MAD relaxed 72 starts, and then 32 changes to the lowest. Some were set aside, as it bonded to a spectator (11 starts); it broke up (1 start). Another learned potential relaxed the lowest again. DFT relaxed 2 of the proposed structures.", "reaction": "CH4(g) + H2O(g) → CH3O* + 1.5 H2(g)", "its_energy_eV": {"covered": {"rev-vdW-DF2": -0.12, "r²SCAN+rVV10": -0.12, "optB88-vdW": -0.26, "RPBE": 0.99, "range": "1.25 eV, 336% of their mean size (0.14 eV without RPBE)", "signs": "differ, but only by RPBE's"}, "clean": {"rev-vdW-DF2": -0.54, "r²SCAN+rVV10": -0.57, "optB88-vdW": -0.63, "RPBE": 0.31}}, "rise_from_the_clean_face_eV": {"rev-vdW-DF2": 0.41, "r²SCAN+rVV10": 0.45, "optB88-vdW": 0.38, "RPBE": 0.68, "range": "0.30 eV, 63% of their mean size (0.07 eV without RPBE)", "signs": "agree"}, "in_rev-vdW-DF2": {"bonded": "O to 3 Mo", "bonded_on_the_clean_face": "O to 3 Mo", "bonds_to_the_slab_Å": {"O5–Mo(s)": [2.12, 2.22, 2.22]}, "own_bonds_Å": {"C1–H2": 1.1, "C1–H3": 1.1, "C1–H4": 1.1, "C1–O5": 1.44}, "bader_charge_e": -0.62, "bader_charges_e": {"C1": 0.44, "H2": 0.03, "H3": 0.03, "H4": 0.03, "O5": -1.14}, "work_function_eV": {"the_layer_alone": 4.12, "with_it": 3.93}, "wavenumbers_cm-1": "155 177 216 282 321 369 961 1127 1127 1400 1422 1425 2929 3010 3014", "to_the_nearest_spectators_Å": ["H4–I(l) 3.02", "H2–I(l) 3.02", "H3–I(l) 3.56"], "structure_Å": "C1 0.00 0.00 2.76; H2 -0.97 -0.41 3.06; H3 0.81 -0.58 3.23; H4 0.07 1.06 3.06; O5 0.13 -0.09 1.33; Mo(s) 1.71 0.70 -0.02; Mo(s) -1.08 0.76 -0.19; Mo(s) -0.09 -1.85 -0.02; I(l) -0.16 3.95 2.24; I(l) -3.78 -1.16 2.24; I(l) 3.61 -2.55 2.25"}, "run_times": ["a search for a fragment's layers with the learned potential PET-MAD (74 atoms): 528 s on 16 vCPUs (AMD EPYC).", "anneals by molecular dynamics, and relaxations with a learned potential, and not DFT (71 atoms): 73 s on one shared H100.", "relaxations with a learned potential, and not DFT, 2 runs (71 to 76 atoms): 1 s each on one shared H100.", "rev-vdW-DF2 relaxation of a slab in our DFT code, 7 runs (71 to 76 atoms): 49 to 271 s each on 16 vCPUs (AMD EPYC, Intel Xeon).", "rev-vdW-DF2 single point on a slab in our DFT code, with a search for lower electronic states, 3 runs (71 to 76 atoms): 50 to 316 s each on 16 vCPUs (AMD EPYC, Intel Xeon).", "a search for a fragment's poses with the learned potential PET-MAD (69 atoms): 102 s on 16 vCPUs (AMD EPYC).", "a search for a fragment's poses among spectators with the learned potential PET-MAD (76 atoms): 212 s on 16 vCPUs (Intel Xeon).", "r²SCAN+rVV10 single point on a slab in our DFT code, with a search for lower electronic states, 2 runs (71 to 76 atoms): 153 to 176 s each on 16 vCPUs (AMD EPYC).", "optB88-vdW single point on a slab in our DFT code, with a search for lower electronic states, 2 runs (71 to 76 atoms): 46 to 72 s each on 16 vCPUs (AMD EPYC, Intel Xeon).", "RPBE single point on a slab in our DFT code, with a search for lower electronic states, 2 runs (71 to 76 atoms): 42 to 157 s each on 16 vCPUs (AMD EPYC, Intel Xeon).", "rev-vdW-DF2 force constants of an adsorbate by finite differences in our DFT code (76 atoms): 735 s on 16 vCPUs (Intel Xeon)."]}